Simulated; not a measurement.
{"material": "amorphous Ge₂₁Sb₁₅S₆₄", "family": "chalcogenide glasses", "design": {"Ge": 21, "As": 0, "Sb": 15, "Si": 0, "Ga": 0, "chalcogens": {"S": 100}}, "nominal_atomic_percent": {"Ge": 21, "Sb": 15, "S": 64.0}, "method": "A learned potential (a NEP fitted to r²SCAN-D3) cooled 16 melts of about 400 atoms from 1400 K at 0.5 K/ps in LAMMPS. The melts were cooled under 0.1 GPa, which was then released. The densities and neighbours are the potential's, at 300 K, over the 16 that stayed amorphous. The mean coordination counts an atom's neighbours, which lie within 1.18 times the sum of the covalent radii. The neighbours are counted in the same way. The rest are means over small cells, which the potential quenched faster. r²SCAN-D3 in the DFT code relaxed the atoms without spin, in a cell whose volume the potential had set, and HSE06 was run on the result. A gap lies between a cell's highest filled and lowest empty levels at Γ. The gap without tail states leaves about four orbitals per hundred atoms out of each band. The formation energy is from the elements' crystals, with no correction. The quench is many orders of magnitude faster than any real melt's, and the glass has no hydrogen or pores, so a deposited film may be denser or lighter. This composition may crystallise or unmix when it is really melted. In tests r²SCAN-D3 lowered the potential's resting cells by 20 to 75 meV/atom, so the potential's structures are approximate.", "check_against_measurements": {"summary": "This method's density was compared with 44 bulk chalcogenide glasses. It was 5% low on average and 12% low at worst, and a change between any two was off by 4.4% (root mean square). Between like glasses of one series it did no better than keeping the volume of an atom constant. The error follows the composition, for a reason that is unchecked. Ge–As–Se glasses with at most 25% Ge and at least 60% Se were 6 to 10% too light and GeS₂ 12%, while selenides with 33 to 40% Ge were within 2%, glasses with Ga within about 3%, and tellurides 0 to 5% too light. The number density is the same quantity over the known mean mass, so it has the same errors. No deposited film was compared, and nor was any gap, formation energy or coordination number.", "properties": {"density": {"bar": "met", "least_change_taken_as_resolved": "13%"}, "number density": {"bar": "met", "least_change_taken_as_resolved": "13%"}}}, "density_g_per_cm3": {"mean": 3.049, "standard_error": 0.01}, "atoms_per_nm3": {"mean": 33.978, "standard_error": 0.112}, "mean_coordination": {"mean": 2.592, "standard_error": 0.002}, "formation_energy_ev_per_atom": {"mean": -0.269, "standard_error": 0.002}, "r2scan_gap_ev": {"mean": 1.602, "standard_error": 0.101}, "r2scan_gap_without_tail_states_ev": {"mean": 2.33, "standard_error": 0.017}, "hse06_gap_ev": {"mean": 2.11, "standard_error": 0.122}, "hse06_gap_without_tail_states_ev": {"mean": 2.947, "standard_error": 0.022}, "each_glass_density_g_per_cm3": [3.042, 3.106, 2.975, 2.989, 3.023, 3.096, 3.068, 3.041, 3.074, 3.018, 3.07, 3.03, 3.048, 3.105, 3.085, 3.011], "neighbours": {"Ge": {"Ge": {"number": 0.027, "distance_angstrom": 2.796}, "Sb": {"number": 0.012, "distance_angstrom": 2.958}, "S": {"number": 3.982, "distance_angstrom": 2.243}}, "Sb": {"Ge": {"number": 0.017, "distance_angstrom": 2.958}, "Sb": {"number": 0.015, "distance_angstrom": 2.964}, "S": {"number": 2.998, "distance_angstrom": 2.5}}, "S": {"Ge": {"number": 1.307, "distance_angstrom": 2.243}, "Sb": {"number": 0.703, "distance_angstrom": 2.5}, "S": {"number": 0.012, "distance_angstrom": 2.06}}}, "small_cells": {"asked": 6, "relaxed": 6, "with_hse06": 6, "whose_relaxation_ended_early": 0, "with_crystalline_order": 0}, "run_times": ["a learned potential's quench at 0.5 K/ps in LAMMPS, 4 melts to a run, 4 runs (400 atoms): 5,657 to 7,859 s each on 4 vCPUs (AMD EPYC).", "a learned potential's quench of 6 small cells in LAMMPS (80 atoms): 270 s on 4 vCPUs (AMD EPYC).", "r²SCAN-D3 relaxation, 6 runs (80 to 81 atoms): 105 to 538 s each on 16 vCPUs (Intel Xeon).", "r²SCAN-D3 single point, 6 runs (80 to 81 atoms): 6 to 13 s each on 16 vCPUs (AMD EPYC, Intel Xeon).", "HSE06 single point, 6 runs (80 to 81 atoms): 17 to 56 s each on 16 vCPUs (AMD EPYC, Intel Xeon)."]}